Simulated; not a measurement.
{"formula": "Y0.5Sc1.5O3", "space_group": "Ia-3", "property": "random alloy", "of": {"alloy": "(Y1-xScx)2O3", "x": 0.75}, "method": {"name": "r²SCAN on a special quasirandom cell of 120 atoms, at 0 K and without the entropy of mixing; the gap is HSE06's without spin–orbit coupling, self-consistent on one k-point, plus what a dense mesh adds in the end members, and with degenerate band edges averaged", "program": "The DFT code, and icet 4.0 for the arrangement", "known_error": "In our tests on crystals other than halides to which it gave 4 to 6 eV, HSE06 missed 14 measured band gaps by 0.4 eV on average, nearly always too narrow, and 28 edges of absorption by as much, either way; in 15 alloys, mostly of tetrahedral semiconductors, its bowing was 0.2 eV off on average."}, "notes": ["The distances are means over each shared site's 6 nearest atoms.", "Y is spread evenly over 2 kinds of site, though real atoms may prefer one.", "The formation energy is relative to hcp Y (ferromagnetic in r²SCAN, unlike the real metal; the moments lower it by about 40 meV per atom), hcp Sc (ferromagnetic in r²SCAN, unlike the real metal; the moments lower it by about 40 meV per atom) and O₂ molecules.", "Coordinates of k are in the reciprocal axes of the conventional cell."], "caution": "Some of these results are doubtful; see the notes after them.", "structure": {"cell": {"a": 10.033}, "sites": [[{"Y": 0.25, "Sc": 0.75}, "8a", 0, 0, 0], [{"Y": 0.25, "Sc": 0.75}, "24d", 0.2845, 0, 0.25], ["O", "48e", 0.0965, 0.1415, 0.6305]], "relaxed_in": "r²SCAN", "starting_structure": "one between the relaxed Y2O3 and Sc2O3, both begun in the structure of Y2O3, which is a measured one from the Crystallography Open Database"}, "values": {"band_gap_eV": 5.75, "band_gap_with_spin_orbit_eV": 5.75, "gap_type": null, "valence_top_at": "near k = (0.53, 0, 0)", "conduction_bottom_at": "Γ", "least_direct_gap_eV": 5.77, "end_members_gaps_in_this_structure_eV": {"Y2O3": 5.65, "Sc2O3": 5.69}, "mixing_energy_meV_per_atom": 24.4, "interaction_parameter_eV_per_shared_site": 0.325, "formation_energy_eV_per_atom": -3.837, "density_g_per_cm3": 4.21, "volume_Å3_per_atom": 12.62, "volume_above_vegards_law_percent": 0.1, "mean_nearest_neighbour_distances_Å": {"Y–O": 2.24, "Sc–O": 2.14}}, "ground_state": {"method": "r²SCAN", "program": "dft", "energy_above_hull_meV_per_atom": 26}, "notes_on_the_results": {"notes": ["The direct and indirect gaps are too close to tell which is the smaller.", "The structure is the supercell's average, in Y2O3's symmetry, and the atoms lie up to 0.19 Å from its sites. A learned potential took the relaxation's first steps, and DFT finished it.", "Another structure of this formula, one from Alexandria in space group P2_1/m, lies 16 meV per atom above the crystal."]}, "run_times": {"this_property": ["The learned potential PET-MAD, first guess at the structure, which DFT may not use, 2 runs (40 atoms): 11 to 13 s each on 4 vCPUs.", "r²SCAN single point, 5 runs (40 atoms): from 15 s (4×4×4 k-mesh) to 53 s (3×3×3 k-mesh, spin-polarised) on 4 vCPUs, summing to 2.6 min.", "r²SCAN single point (40 atoms, 5×5×5 k-mesh): 6 s on 16 vCPUs (AMD EPYC).", "r²SCAN relaxation, 3 runs: from 12 s (40 atoms, 3×3×3 k-mesh, 4 steps) to 5.0 min (120 atoms, 2×2×2 k-mesh, 5 steps) on 16 vCPUs (AMD EPYC), summing to 5.4 min.", "r²SCAN single point with band energies, 2 runs (40 atoms, 3×3×3 k-mesh): 2 s (bands at 12 k-points) and 3 s (bands at 26 k-points) on one H100 GPU.", "r²SCAN single point with band energies, 2 runs: 11 s (40 atoms, 3×3×3 k-mesh, bands at 25 k-points) and 6.8 min (120 atoms, 1 k-point, bands at 14 k-points) on 16 vCPUs.", "r²SCAN single point with band energies, 3 runs (40 atoms): from 16 s (3 k-points, bands at 3 k-points) to 20 s (3×3×3 k-mesh, bands at 2 k-points) on 4 vCPUs (Intel Xeon), summing to 53 s.", "The learned potential PET-MAD, relaxations of the shaken end members, with the choice of their supercell (120 atoms): 32 s on 4 vCPUs (Intel Xeon).", "HSE06 single point with band energies, 4 runs (40 atoms, bands at 3 k-points): from 2.3 min (3×3×3 k-mesh) to 2.9 min (2×2×2 k-mesh) on 16 vCPUs, summing to 11 min.", "icet and the learned potential PET-MAD, search for a special quasirandom structure, and its relaxation to start DFT from (120 atoms): 42 s on 4 vCPUs (Intel Xeon).", "r²SCAN+SOC single point with band energies, 2 runs (40 atoms, 3 k-points, bands at 3 k-points): 90 s to 1.8 min each on 16 vCPUs (Intel Xeon).", "HSE06 single point with unfolded bands (120 atoms, 1 k-point, bands at 3 k-points): 26 min on 16 vCPUs (Intel Xeon).", "Together these used 14 vCPU-hours and 5 s of an H100.", "Its runs, timed or not, include those on its pure end members."]}}